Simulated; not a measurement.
{"formula": "In2SiF8", "space_group": "C2/m", "property": "orbital make-up of the electronic states", "method": {"name": "r²SCAN+rVV10, with Löwdin's projections of the states", "program": "our DFT code", "known_error": "In our tests on 61 crystals, our DFT code and VASP agreed within 0.05 eV on a centre and 1 point on a share nine times in ten, but another choice of orbitals often changes a share by 10 to 60% of itself, and typically moves a centre by 0.1 eV, or by 0.3 for an early metal's d and 0.7 for a metal's p."}, "notes": ["Our DFT code projects the states on free atoms' orbitals, made orthogonal by Löwdin's method, and our own script averages over energy, so counts and shares are approximate.", "A shell's centre is the mean energy of the middle 80% of its filled states, over all its element's atoms, and its marks are the means around their 10% and 90% points. Its count includes its share of the bonds, so a formally empty shell has one too.", "What a shell has below the lowest energy that is counted, as in the 2s bands of N, O and F, is left out, so its count can be short.", "Energies are from the valence-band top, and states are counted down to −12 eV, or −17 for In 5s. A shell may have gaps between its marks, so its centre is a mean and needn't be a level. Weight in a distant band can pull a mark far out, and the centre too.", "The shares of the highest filled and the lowest empty state are means over any states that are degenerate with them. Those within 0.3 eV can differ, since a flatter band nearby can outweigh that state.", "The rest of the states lies in shells that aren't named, such as most elements' outer s, or in no orbital, as between the atoms.", "These states are calculated without spin–orbit coupling, which would split In 5p.", "The remaining notes are on the crystal's structure and ground state.", "The gap of a halide in r²SCAN+rVV10 is typically 25 to 35% too narrow, by our tests."], "structure": {"cell": {"a": 10.659, "b": 4.746, "c": 6.274, "beta": 94.14}, "sites": [["In", "4i", 0.1226, 0, 0.48], ["Si", "2a", 0, 0, 0], ["F", "4i", 0.1287, 0, 0.848], ["F", "4i", 0.3122, 0, 0.4648], ["F", "8j", 0.0715, 0.2428, 0.1621]], "relaxed_in": "r²SCAN+rVV10", "starting_structure": "a calculated one from the Alexandria database"}, "values": {"filled_shells": {"In 5s": {"electrons_per_atom": 0.9, "centre_eV": -3.71, "lower_mark_eV": -7.1, "upper_mark_eV": -0.2}, "In 5p": {"electrons_per_atom": 0.7, "centre_eV": -4.03, "lower_mark_eV": -6.4, "upper_mark_eV": -0.3}, "Si 3p": {"electrons_per_atom": 0.6, "centre_eV": -6.37, "lower_mark_eV": -6.8, "upper_mark_eV": -5.3}, "F 2p": {"electrons_per_atom": 5.6, "centre_eV": -4.35, "lower_mark_eV": -6.6, "upper_mark_eV": -2.7}}, "shares_within_0.3_eV_of_the_valence_band_top_percent": {"F 2p": 40, "In 5s": 35, "In 5p": 21, "the rest": 4}, "shares_within_0.3_eV_of_the_conduction_band_bottom_percent": {"In 5s": 58, "F 2p": 17, "In 5p": 14, "Si 3p": 1, "the rest": 9}, "shares_of_the_highest_filled_state_percent": {"F 2p": 40, "In 5s": 35, "In 5p": 22, "the rest": 3}, "shares_of_the_lowest_empty_state_percent": {"In 5s": 58, "F 2p": 17, "In 5p": 14, "Si 3p": 2, "the rest": 10}}, "ground_state": {"method": "r²SCAN+rVV10", "program": "our DFT code", "energy_above_hull_meV_per_atom": 82, "magnetic_order": "none"}, "run_times": {"this_property": ["Our DFT code, r²SCAN+rVV10 single point with density of states (11 atoms, 144 k-points, 1,521-point k-mesh for the density of states): 20 s on 16 vCPUs (AMD EPYC)."]}}